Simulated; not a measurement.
{"formula": "Cd3O2S", "space_group": "Cc", "property": "doping limits", "method": {"name": "r²SCAN supercells of the charged native defects, at one k-point, corrected for their size, and set against HSE06's band edges", "program": "VASP 6.6.1, with our DFT code for the band edges and the permittivity, and pydefect 0.10.1 for the correction", "known_error": "Where two crystals' limits differed by 0.75 eV or more, the one with the lower value had reached the higher measured carrier density in 26 of 26 p-type pairs, mostly against three oxides, and 36 of 47 n-type ones, and in wide gaps the limits can be too hopeful by 0.7 eV or more."}, "notes": ["A limit is the Fermi level at which the first of these native defects costs nothing, and says nothing of whether a dopant dissolves or is shallow.", "The remaining notes are on the crystal's structure and ground state.", "The gap of an oxide of Zn, Cd, In or tetravalent Sn in r²SCAN is often half the real one."], "caution": "Some of these results are doubtful; see the notes after them.", "structure": {"cell": {"a": 6.493, "b": 11.371, "c": 6.449, "beta": 108.76}, "sites": [["Cd", "4a", 0, 0.0804, 0], ["Cd", "4a", 0.0561, 0.2263, 0.5059], ["Cd", "4a", 0.0568, 0.3956, 0.0427], ["O", "4a", 0.4116, 0.2587, 0.6427], ["O", "4a", 0.4101, 0.4185, 0.1387], ["S", "4a", 0.4112, 0.0903, 0.1324]], "relaxed_in": "r²SCAN", "starting_structure": "a calculated one from the Alexandria database"}, "values": {"host_band_gap_eV": 1.14, "p_type_limit_above_valence_band_eV": null, "n_type_limit_below_conduction_band_eV": -2.17, "growth_for_these_limits": "the best for each doping"}, "ground_state": {"method": "r²SCAN", "program": "our DFT code", "energy_above_hull_meV_per_atom": 88, "magnetic_order": "none"}, "notes_on_the_results": {"notes": ["The limits are from vacancies of Cd, O and S; interstitial Cd, O and S; the antisites O on Cd, S on Cd, Cd on O and Cd on S. Net charges are in brackets, with any spin. With its electrons paired, each is taken at its usual charges, or, if it has none, at growing charges of both signs, up to one that is too great for it, and beyond 4 only as far as its ions' full charges lead. Unpaired electrons are tried where one of those states has a level for them. A listed state needn't be the defect's stable one anywhere in the gap, and at a high charge may include carriers that the host traps beside it. The supercell has 48 atoms, and its images lie 9.9 Å apart. There, at one mean-value k-point, away from Γ, VASP relaxed 73 defect structures with PBEsol, and then, with r²SCAN, each defect's best at each charge that it held. A relaxation stops, often at its first step in the second functional, once it is predicted to gain under 4 meV more in the first or 8 meV in the second, and that gain is counted. One that runs out of steps may have up to 50 meV left. The size correction (after Kumagai and Oba) uses a static permittivity of 10.9 to 11.1 by axis, from our DFT code's perturbation theory with r²SCAN. That functional gives this crystal a direct gap of only 0.42 eV, so the permittivity is a rough one, from a coarse k-mesh that avoids the points of high symmetry.", "Aligned by the mean electrostatic potential, HSE06's valence-band top lies 0.50 eV below r²SCAN's, and its conduction-band bottom 0.24 eV above r²SCAN's, whose gap is 0.41 eV with the supercell's settings. The chemical potentials are bounded by the crystal's competing phases, calculated in our DFT code with r²SCAN at 0 K, and by O₂ at 1000 K and 1 bar, with free energies from CODATA and the NIST-JANAF tables. Any lower form of its own formula is ignored. These energies put the crystal 88 meV per atom above its competing phases of other formulas, so it is taken as level with them, which narrows the chemical potentials' range or fixes them. No growth is in equilibrium with so unstable a crystal. Its own atoms' chemical potentials are on average 0.09 eV higher than those that are used, and one element's may be many times that, which could shift a limit either way.", "p-type limit: not settled, since the atoms didn't settle around O on Cd (2+) and the whole cell rearranged around one form of Cd on O (4+), which might pin first. The structures that did settle put it at 0.63 eV or more, counted from the valence-band top into the gap. With the Fermi level at that value, the S vacancy (2+) costs nothing. This is with chemical potentials, counted from the elements at 0 K, of −0.61 eV for Cd, −1.90 eV for O and −1.01 eV for S, in equilibrium with solid CdO from the Materials Project, solid CdS from the Materials Project and solid Cd₃O₂(SO₄) from OQMD. The limit depends on how stable solid Cd₃O₂(SO₄) really is, for which only a predicted structure was used.", "In that growth, with the Fermi level at the valence-band top, the formation energies, in the order in which the donors would pin it, are −1.27 eV for the S vacancy (2+), −1.18 eV for the O vacancy (2+), −1.10 eV for Cd on O (2+), −1.04 eV for interstitial Cd (2+), −0.87 eV for Cd on S (2+), −1.19 eV for Cd on O (3+, spin 1/2), −1.38 eV for Cd on O (4+), −1.34 eV for S on Cd (4+), −0.98 eV for Cd on S (3+, spin 1/2), −1.04 eV for Cd on S (4+) and 0.32 eV for S on Cd (2+). Around the S vacancy (2+), its 4 nearest Cd (at first 2.51 to 2.55 Å away) move by 0.2 to 0.5 Å outwards.", "n-type limit: −2.17 eV, counted from the conduction-band bottom into the gap, and so inside the band. Only with the Fermi level there would the Cd vacancy (2−) cost nothing. This is with chemical potentials, counted from the elements at 0 K, of 0.00 eV for Cd, −2.51 eV for O and −1.62 eV for S, in equilibrium with elemental Cd, solid CdO from the Materials Project and solid CdS from the Materials Project.", "In that growth, with the Fermi level at the conduction-band bottom, the formation energies, in the order in which the acceptors would pin it, are 4.33 eV for the Cd vacancy (2−), 4.82 eV for interstitial O (2−), 9.26 eV for O on Cd (3−, spin 1/2), 6.44 eV for O on Cd (2−), 4.27 eV for interstitial O (−, spin 1/2), 4.96 eV for the Cd vacancy (−, spin 1/2) and 6.25 eV for O on Cd (−, spin 1/2). Where a defect costs more at a greater charge, by these energies it never takes that charge with the Fermi level in the gap. For O on Cd (4−) there is only a rough estimate from PBEsol, by which it would pin the Fermi level later. Around the Cd vacancy (2−), its 3 nearest O (at first 2.21 to 2.23 Å away) move about 0.4 Å outwards, and its nearest S (at first 2.53 Å away) moves about 0.45 Å inwards.", "O on Cd (4+), O on Cd (3+) and S on Cd (3+) are left out, since each doesn't hold that charge here, and takes electrons from the valence band or from distant atoms. The S vacancy (2−), the S vacancy (−), interstitial S (2−), interstitial S (−), Cd on O (2−), Cd on O (−), Cd on S (2−) and Cd on S (−) are left out, since each doesn't hold that charge here, and gives electrons to the conduction band or to distant atoms. Whether a defect holds a charge was tested only in PBEsol or r²SCAN, so a state that is left out might be held with the Fermi level between r²SCAN's band edge and HSE06's. The n-type limit lies beyond r²SCAN's own band edge, so such a state could pin the Fermi level sooner. A hole or an electron in a wide orbital that is made of a band's own states is taken to move with that band's edge from r²SCAN to HSE06. The formation energies above include that change, which is 0.50 eV for the Cd vacancy (−, spin 1/2). Far inside a band, a charge state that wasn't calculated can form first. So may one that the defect doesn't hold at the band's edge. Such a limit can therefore be too hopeful, by up to about 1 eV."]}, "run_times": {"this_property": ["Our DFT code, r²SCAN single point (12 atoms, 36 k-points): 7 s on 4 vCPUs (AMD EPYC 9R45).", "Our DFT code, HSE06 single point (12 atoms, 80 k-points): 84 s on 16 vCPUs (Intel Xeon).", "Our DFT code, r²SCAN single point with band energies (12 atoms, 100 k-points, bands at 4 k-points): 21 s on 4 vCPUs (Intel Xeon 6975P-C).", "Our DFT code, r²SCAN DFPT permittivity and Born charges with their ground state (12 atoms, 36 k-points): 15 min on 4 vCPUs (Intel Xeon Platinum 8488C).", "Our DFT code, r²SCAN DFPT Γ-point phonons with their ground state (12 atoms, 36 k-points): 75 min on 4 vCPUs (Intel Xeon 6975P-C).", "pydefect, finite-size charge corrections, 92 runs: 2 to 3 s each on 4 vCPUs, summing to 3.2 min.", "Its runs, timed or not, include those on the perfect crystal, and any on an element, but not those behind its hull of competing phases."]}}